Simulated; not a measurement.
{"formula": "BaCuGaP2", "space_group": "C2/m", "property": "electric field gradients and quadrupole couplings", "method": {"name": "r²SCAN", "program": "dft", "known_error": "In our tests on 74 crystals, 83 quadrupole couplings of various elements lay typically 10% from the measured ones, and within 25% four times in five, though small ones can be far off."}, "notes": ["The gradients are for atoms at rest. Vzz is the tensor's principal value of largest size. A coupling is the size of eQVzz/h, for the isotope's tabulated quadrupole moment Q (Stone, IAEA, INDC(NDS)-0833, 2021). A site's number counts its element's sites in the structure's order."], "caution": "Some of these results are doubtful; see the notes after them.", "values": {"sites": {"Ba": {"Vzz_1e21_V_per_m2": 10.8, "asymmetry": 0.83, "isotope": "137Ba", "quadrupole_coupling_size_MHz": 61.9, "highest_NQR_line_MHz": 34.3}, "Cu": {"Vzz_1e21_V_per_m2": 2.38, "asymmetry": 0.04, "Vzz_axis": "at 88° to its shortest bond (to P)", "isotope": "63Cu", "quadrupole_coupling_size_MHz": 12.6, "highest_NQR_line_MHz": 6.33}, "Ga": {"Vzz_1e21_V_per_m2": 2.83, "asymmetry": 0.65, "isotope": "69Ga", "quadrupole_coupling_size_MHz": 11.7, "highest_NQR_line_MHz": 6.25}, "P1": {"Vzz_1e21_V_per_m2": -4.84, "asymmetry": 0.76}, "P2": {"Vzz_1e21_V_per_m2": 5.11, "asymmetry": 0.98}}}, "structure": {"cell": {"a": 12.306, "b": 4.018, "c": 9.104, "beta": 98.49}, "sites": [["Ba", "4i", 0.1578, 0, 0.1813], ["Cu", "4i", 0.1675, 0, 0.5679], ["Ga", "4i", 0.4438, 0, 0.3247], ["P", "4i", 0.1196, 0, 0.8172], ["P", "4i", 0.369, 0, 0.5644]], "relaxed_in": "r²SCAN", "starting_structure": "a calculated one from the Alexandria database"}, "ground_state": {"method": "r²SCAN", "program": "dft", "energy_above_hull_meV_per_atom": 45, "magnetic_order": "none"}, "notes_on_the_results": {"notes": ["By Löwdin's projections, Cu's d orbitals hold 9.74 electrons, and dxy + dx²−y² − (dxz + dyz)/2 − dz² is −0.03, with z along the axis of Vzz. These counts move charge from anions to cations, so they compare only between sites with like neighbours, and to about 0.03 electron. A positive imbalance makes Vzz more positive, but uneven p orbitals, which aren't counted, often outweigh it.", "Where the asymmetry is near 1, Vzz's sign and axis say little.", "The remaining notes are on the crystal's structure and ground state.", "In r²SCAN, a gap as narrow as this crystal's is often half the real one, or less."]}, "run_times": {"this_property": ["r²SCAN single point with electric field gradients (10 atoms, 180 k-points): 15 s on 4 vCPUs (AMD EPYC).", "r²SCAN single point (10 atoms, 180 k-points): 22 s on 4 vCPUs (AMD EPYC).", "Together these used 2.5 vCPU-minutes."]}}